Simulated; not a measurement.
{"material": "amorphous Hf₇₁Si₂₉ oxynitride with 43% N", "nominal_atomic_percent": {"Hf": 26.83, "N": 26.75, "O": 35.46, "Si": 10.96}, "how_its_cells_were_made": "The learned potential PET-MAD-S 1.6 cooled 6 melts of about 100 atoms (starting temperature 4200 to 4500 K) at 92 to 99 K/ps, with its pressure corrected to DFT's, to 45% of their starting temperature, and then to 300 K in a few ps. VASP, in r²SCAN+rVV10 without spin, then relaxed each glass's atoms and volume at 0 K. Springs kept the hot anions from pairing. So fast a quench leaves more disorder than a real glass has, and the composition may really crystallise or unmix.", "cell": "Number 1 of 6. One cell's values scatter about the glass's.", "atoms_in_the_cell": {"Hf": 26, "N": 26, "O": 35, "Si": 11}, "structure": {"method": "A learned potential's quench, last relaxed in r²SCAN+rVV10 by our DFT code.", "cubic_cell_side_angstrom": 10.626, "positions_angstrom": {"Hf": [[2.21, 7.77, 0.21], [10.48, 4.09, 7.1], [5.45, 6.98, 5.36], [2.61, 1.8, 2.15], [9.6, 1.12, 5.74], [3.36, 9.14, 7.28], [2.33, 1.48, 5.33], [2.38, 6.06, 7.53], [5.49, 1.6, 7.21], [9.28, 8.61, 0.1], [3.74, 9.28, 2.65], [0.67, 6.76, 2.98], [8.59, 0.88, 9.17], [0.83, 9.91, 3.47], [6.19, 0.59, 1.17], [9.02, 5.72, 1.21], [7.92, 9.24, 7.1], [0.31, 3.4, 3.61], [2.44, 2.21, 8.42], [9.21, 0.9, 2.15], [7.41, 6.64, 9.1], [5.99, 4.43, 1.7], [6.01, 10.27, 4.61], [0.77, 10.04, 8.68], [1.34, 4.4, 0.02], [7.78, 8.41, 2.7]], "N": [[2.86, 0.2, 3.72], [3.04, 9.35, 9.32], [9.55, 7.62, 1.99], [7.36, 5.83, 5.16], [8.8, 2.94, 8.85], [9.05, 2.14, 3.86], [4.37, 1.42, 9.2], [6.96, 3.79, 3.4], [8.47, 5.28, 7.65], [5.67, 9.82, 10.28], [0.6, 2.74, 5.7], [5.43, 6.84, 9.64], [1.29, 4.02, 8.49], [7.41, 4.67, 0.2], [2.72, 6.04, 9.66], [2.91, 2.98, 3.96], [5.31, 2.59, 1.1], [9.64, 5.04, 3.32], [6.78, 7.41, 7.16], [1.51, 8.18, 7.23], [3.74, 0.28, 1.12], [8.04, 1.8, 0.52], [9.28, 7.77, 6.46], [1.85, 8.4, 2.26], [9.68, 0.01, 7.58], [0.61, 1.14, 2.41]], "O": [[9.91, 3.98, 0.4], [4.69, 4.16, 9.43], [7.35, 6.15, 2.57], [1.7, 5.27, 3.92], [0.57, 8.4, 9.96], [6.91, 1.01, 3.09], [4.44, 5.54, 4.25], [9.23, 6.64, 10.08], [4.2, 8.03, 0.99], [4.97, 10.28, 6.43], [6.24, 1.8, 5.24], [0.64, 0.15, 5.24], [7.04, 7.76, 0.75], [9.38, 9.88, 3.34], [5.82, 9.61, 2.58], [6.31, 3.36, 7.58], [2.82, 2.92, 10.56], [6.95, 8.45, 4.59], [9.93, 10.47, 10.29], [0.94, 6.12, 1.03], [1.4, 3.53, 1.85], [2.96, 4.77, 6.17], [8.07, 8.68, 9.09], [8.68, 2.98, 6.36], [4.34, 5.35, 1.08], [8.03, 9.95, 1.28], [4.0, 7.2, 6.89], [0.52, 5.92, 6.48], [4.44, 8.56, 4.49], [7.01, 0.48, 8.06], [0.6, 7.96, 4.63], [2.23, 0.31, 7.24], [3.65, 2.25, 6.7], [7.87, 10.56, 5.53], [1.21, 1.17, 9.43]], "Si": [[7.95, 5.13, 3.79], [4.33, 5.65, 10.09], [0.28, 7.59, 6.21], [4.46, 2.78, 10.3], [8.1, 6.51, 6.46], [7.32, 2.31, 4.04], [8.45, 3.34, 10.49], [5.58, 8.18, 0.08], [7.87, 3.67, 7.6], [3.11, 4.61, 4.55], [4.08, 10.49, 10.1]]}}, "density": {"method": "The volume that VASP's r²SCAN+rVV10 gave after the learned potential's quench.", "known_error": "It was 4% from the measured density (root mean square) in 45 oxide glasses and dense films.", "g_per_cm3": 8.13}, "thermal_conductivity": {"method": "Calculated by the harmonic theory of Allen and Feldman, in r²SCAN+rVV10 without spin, by our plane-wave PAW DFT code. That relaxed the cell's atoms again at its volume, to 0.003 eV/Å, and found its force constants by perturbation theory, at 500 eV and Γ. They were interpolated to 4×4×4 wavevectors, with the long-ranged forces of the Born charges. A mode's diffusivity sums its couplings to the others by the heat flux, and we gave that sum's delta function a Gaussian's standard deviation of 1.4 meV, which is four spacings of the lower half of the modes. The modes have Bose–Einstein statistics, and the structure is frozen at every temperature. Anharmonicity, the long free paths of sound waves, any electrons' heat and a film's interfaces are left out.", "known_error": "It usually reads low, and it failed its check on films. For about 55 bulk oxide glasses at room temperature, it gave a median 0.8 of the measured value, and 0.65 to 1.1 for eight in ten. About a quarter of those were measured as diffusivities, which we multiplied by our own heat capacities. For 19 oxide and nitride films the median was 0.8 too, but that range was 0.5 to 1.6, and it predicted the changes between one laboratory's films no better than assuming none. In–Zn and In–Ga–Zn oxides read 0.45 to 0.75, and no oxide of Hf or Zr could be checked. Other temperatures are nearly unchecked, and the cold values can be much lower still, as Si₃N₄'s was at 100 K.", "at_300_k_w_per_m_k": 0.719, "along_x_y_and_z_at_300_k_w_per_m_k": [0.674, 0.779, 0.705], "by_temperature_w_per_m_k": {"100 K": 0.325, "150 K": 0.458, "200 K": 0.569, "250 K": 0.654, "300 K": 0.719, "400 K": 0.804, "500 K": 0.854, "600 K": 0.885}}, "dielectric_response": {"method": "Perturbation theory in r²SCAN+rVV10 by our DFT code, on a shifted 2×2×2 mesh, with the ions' part from the harmonic modes at Γ. One soft mode can dominate that part in a cell.", "known_error": "These weren't themselves checked against measurements. In 356 oxide cells both constants were a median 2% above those of a method in VASP, whose static constant erred by about 25% against measured oxides. That one was 1.6 to 1.8 times too high for five of nine films with much La or Zr, and only 0.4 to 0.6 of the four highest measured constants, those of Nb₂O₅, SrTa₂O₆, LaLuO₃ and a bismuth borate.", "electronic_dielectric_constant": 4.96, "static_dielectric_constant": 16.9, "mean_born_charges_e": {"Hf": 4.77, "N": -2.9, "O": -2.46, "Si": 3.43}}, "run_times": ["r²SCAN+rVV10 relaxation, perturbation theory with a field and Allen–Feldman sums in our DFT code (98 atoms): 773 s on 16 vCPUs (AMD EPYC)."]}